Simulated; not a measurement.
{"formula": "Zr3Ni4Sb2As2", "space_group": "I-42m", "property": "large polarons", "method": {"name": "r²SCAN, by Fröhlich's model and Feynman's solution of it, from the band masses, the Born charges and the vibrations at Γ", "program": "dft", "known_error": "In our tests on six simple semiconductors and halides, the electrons' coupling lay within 20% of the value that follows from measurements in five (listed by Devreese, arXiv:cond-mat/0004497) and was half of it in CuCl (whose measured phonon we took from memory), and holes, edges of d or f bands and compounds of Pb, Bi or Po weren't tested."}, "notes": ["Spin–orbit coupling is left out. Where an edge is made of the levels of Sb or As, other than s levels, it can change that carrier's mass severalfold, and the other values change with the mass.", "Masses are in electron masses, at the polar phonons' energy from each band edge, and α is the Fröhlich coupling. The model leaves out short-range forces, which can trap a carrier whatever its α.", "Here k is in the reciprocal vectors of the cell that is given."], "caution": "Some of these results are doubtful; see the notes after them.", "values": {"electron_frohlich_coupling": 0.141, "electron_polaron_binding_meV": 4.2, "electron_polaron_mass_m_e": 0.46, "hole_frohlich_coupling": 0.242, "hole_polaron_binding_meV": 7.2, "hole_polaron_mass_m_e": 1.2, "mean_longitudinal_polar_phonon_meV": 30}, "structure": {"cell": {"a": 5.995, "c": 11.486}, "sites": [["Zr", "2a", 0, 0, 0], ["Zr", "4d", 0, 0.5, 0.25], ["Ni", "8i", 0.2433, 0.2433, 0.1225], ["Sb", "4e", 0, 0, 0.2653], ["As", "4c", 0, 0.5, 0]], "relaxed_in": "r²SCAN", "starting_structure": "a calculated one from the Open Quantum Materials Database"}, "ground_state": {"method": "r²SCAN", "program": "dft", "energy_above_hull_meV_per_atom": 70, "magnetic_order": "none"}, "notes_on_the_results": {"notes": ["ε∞ is 18.18 and ε₀ is 21.9, and 1/ε∞ − 1/ε₀, as a mean over directions, is 0.00936. The longitudinal polar modes that screen most lie between 21 and 33 meV.", "Electrons, at the zone-boundary point k = (0, 0, 1): the conductivity mass is 0.45, and α uses ⟨√m⟩² = 0.49. Summed over the polar modes, α is 0.14, and with a mean phonon of 30 meV the length √(ħ/2mω) is 16.0 Å. The polaron is bound by 4.2 meV, and its mass is 0.46. With the band's anisotropy, the coupling is taken to add to the polaron's mass as α = 0.16 would in a round band. By direction and band, the masses run from about 0.33 to 1.3 or more, so one mass stands for them only roughly.", "Holes, at Γ: the conductivity mass is 1.1, and α uses ⟨√m⟩² = 1.5. Summed over the polar modes, α is 0.24, and with a mean phonon of 30 meV the length √(ħ/2mω) is 9.4 Å. The polaron is bound by 7.2 meV, and its mass is 1.2. By direction and band, the masses run from about 0.93 to 2.9 or more, so one mass stands for them only roughly.", "With so narrow a calculated gap, ε∞ and a light band's mass can be far off, and the polarons' values with them.", "The remaining notes are on the crystal's structure and ground state.", "Without spin–orbit coupling, a narrow gap in r²SCAN of a compound of Sb, Te, Hg or Tl can be too wide as well as too narrow."]}, "run_times": {"this_property": ["r²SCAN DFPT Γ-point phonons, permittivity and Born charges with their ground state (11 atoms, 147 k-points, further k-points of its own for the field's response): 1.7 min on 16 vCPUs (Intel Xeon).", "r²SCAN single point with band energies, 4 runs (11 atoms, 147 k-points): from 31 s (bands at 11 k-points) to 59 s (bands at 49 k-points) on 4 vCPUs (Intel Xeon), summing to 3.0 min.", "Together these used 39 vCPU-minutes."]}}